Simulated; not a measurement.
{"formula": "CaSi7N10", "space_group": "Pc", "property": "lattice thermal conductivity", "of": {"temperature_K": 300}, "method": {"name": "harmonic phonons by finite displacements in r²SCAN", "program": "Our DFT code for the forces and phonopy 4.13 for the interpolation, with our own scripts for the force constants and sums", "known_error": "In our tests of r²SCAN, 11 of 136 crystals with a measured structure had an imaginary mode, and in 7 crystals whose lowest mode was at 20i to 73i cm⁻¹, VASP's lay within 9 cm⁻¹ of it."}, "notes": ["Wavevectors q are in the reciprocal axes of the conventional cell.", "The remaining notes are on the crystal's structure and ground state.", "The gap in r²SCAN is typically 20 to 30% too narrow, by our tests."], "caution": "Some of these results are doubtful; see the notes after them.", "structure": {"cell": {"a": 6.811, "b": 6.754, "c": 9.602, "beta": 105.55}, "sites": [["Ca", "2a", -0.0026, 0.0087, -0.0032], ["Si", "2a", 0.0594, 0.3735, 0.3113], ["Si", "2a", 0.246, 0.369, 0.63], ["Si", "2a", 0.3701, 0.0238, 0.2949], ["Si", "2a", 0.4254, 0.371, 0.9337], ["Si", "2a", 0.5564, 0.0251, 0.6047], ["Si", "2a", 0.6133, 0.3791, 0.238], ["Si", "2a", 0.7995, 0.3963, 0.5471], ["N", "2a", 0.0244, 0.3765, 0.4896], ["N", "2a", 0.1563, 0.1502, 0.288], ["N", "2a", 0.2079, 0.4214, 0.7975], ["N", "2a", 0.3408, 0.1339, 0.6449], ["N", "2a", 0.413, 0.4613, 0.098], ["N", "2a", 0.4565, 0.1182, 0.95], ["N", "2a", 0.5868, 0.1298, 0.2555], ["N", "2a", 0.6231, 0.4979, 0.397], ["N", "2a", 0.7522, 0.1641, 0.5928], ["N", "2a", 0.8312, 0.4229, 0.1831]], "relaxed_in": "r²SCAN", "starting_structure": "a calculated one from the Materials Project"}, "values": {"conductivity_W_per_m_K": null}, "ground_state": {"method": "r²SCAN", "program": "our DFT code", "energy_above_hull_meV_per_atom": 54, "magnetic_order": "none"}, "notes_on_the_results": {"notes": ["No conductivity was calculated, since the Boltzmann equation needs every phonon to be real.", "There are imaginary modes at 1 of the 8 wavevectors that were calculated. The lowest calculated mode is 28i cm⁻¹ at q = (1/2, 1/2, 0). It has 68% of its kinetic energy on Ca, 17% on N and 15% on Si. Ca moves furthest. So the crystal would distort at 0 K, unless zero-point motion prevents it. Heat can make such a structure stable, which harmonic phonons can't show."]}, "run_times": {"this_property": ["Our DFT code, r²SCAN single point (36 atoms, 32 k-points): 50 s on 4 vCPUs (Intel Xeon).", "Our DFT code, r²SCAN single point, 486 runs: from 6 s (36 atoms, 32 k-points) to 61 s (72 atoms, 16 k-points) on 16 vCPUs, summing to 2.2 h.", "Our DFT code, r²SCAN DFPT permittivity and Born charges with their ground state (36 atoms, 24 k-points, further k-points of its own for the field's response): 21 s on 16 vCPUs (AMD EPYC).", "phonopy, phonon spectrum and thermal properties from given force constants (36 atoms): 32 s on 4 vCPUs (Intel Xeon).", "phonopy, phonon density of states from given force constants (36 atoms): 4 s on 4 vCPUs (Intel Xeon).", "Together these used 36 vCPU-hours."]}}